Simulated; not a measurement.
{"formula": "AgCu2TaSe4", "space_group": "P-42m", "property": "point defect", "of": {"defect": "Sr on Ag's site"}, "method": {"name": "HSE06 supercell at one k-point, with the atoms held where r²SCAN+rVV10 left them after a search in PBEsol, and corrected for its size", "program": "VASP 6.6.1, with our DFT code for the band gap and the permittivities, and pydefect 0.10.1 for the correction"}, "notes": ["Charges from +1 to −1 were calculated, in a supercell of 48 atoms whose images lie 10.0 Å apart. There, at one mean-value k-point, away from Γ, VASP relaxed 14 defect structures with PBEsol, and then, with r²SCAN+rVV10, the best at each charge that the defect held. A relaxation stops, often at its first step in the second functional, once it is predicted to gain under 4 meV more in the first or 8 meV in the second, and that gain is counted. One that runs out of steps may have up to 50 meV left. The size correction (after Kumagai and Oba) uses a static permittivity of 6.1 to 6.7 by axis.", "Only the nearest neighbours are listed, so longer bonds may be left out.", "The remaining notes are on the crystal's structure and ground state.", "r²SCAN+rVV10 puts Cu's and Ag's filled d levels too high, so such a compound's gap is typically 0.6 to 1.1 eV too narrow, and can close."], "values": {"host_band_gap_eV": 2.31, "stable_charges": [1, 0], "transition_levels": [{"charges": "+1/0", "above_valence_band_eV": 1.91, "below_conduction_band_eV": 0.4}]}, "structure": {"cell": {"a": 5.651, "c": 6.056}, "sites": [["Ag", "1a", 0, 0, 0], ["Cu", "2f", 0.5, 0, 0.5], ["Ta", "1c", 0, 0, 0.5], ["Se", "4n", 0.2555, 0.2555, 0.2748]], "relaxed_in": "r²SCAN+rVV10", "starting_structure": "a calculated one, made by putting other elements into a structure from the Materials Project or the Crystallography Open Database and relaxing it with the learned potential PET-OMat"}, "ground_state": {"method": "r²SCAN+rVV10", "program": "our DFT code", "energy_above_hull_meV_per_atom": 0, "magnetic_order": "none"}, "notes_on_the_results": {"notes": ["VASP then ran HSE06 on four of the defect's structures and on the perfect cell, with the atoms held. Those are the states that were stable in r²SCAN or might become so, and the hybrid hasn't tested any other charge. The valence-band top is the perfect cell's highest level, moved by r²SCAN's step from its k-point to the true top, and the gap of 2.3 eV is HSE06's by our DFT code. These values leave out spin–orbit coupling, which narrows the ground state's gap by 0.03 eV.", "As the Fermi level rises through the gap, the defect's charge goes from +1 to 0. (+1/0) lies 1.91 eV above the valence-band top and 0.40 eV below the conduction-band bottom. No negative state was found to be stable in the gap (though the crossing (0/−1) lies only 0.43 eV inside the conduction band).", "Counting from the valence-band top, the study from r²SCAN+rVV10's energies, in the same gap, has (+1/0) at 1.82 eV.", "At a charge of +1, it has 5 Se at 2.82 to 3.17 Å, 2 Cu at 3.37 Å and 1 Ta at 3.39 Å, where Ag had 4 Se at 2.63 Å and 2 Ta at 3.03 Å (of which 1 Ta is now 3.98 Å away and 1 Se is now 3.84 Å away), and lies 1.9 Å off the site, and one Se atom has moved 0.8 Å away from the defect's site. At a charge of 0, with one unpaired electron and 65% of the atoms' spin on one Ta, it has 5 Se at 2.85 to 3.21 Å, 1 Ta at 3.29 Å and 2 Cu at 3.35 to 3.38 Å, where Ag had 4 Se at 2.63 Å and 2 Ta at 3.03 Å (of which 1 Ta is now 3.99 Å away and 1 Se is now 3.84 Å away), and lies 1.8 Å off the site, and one Se atom has moved 0.8 Å away from the defect's site."], "on_the_method": {"known_error": "Twenty donors' levels were 0.13 eV from measured ones on average, but the eight deeper than 0.1 eV were 0.3 off and the worst 1.2."}}, "run_times": {"this_property": ["Our DFT code, r²SCAN single point, 2 runs (8 atoms): 6 s (48 k-points) and 15 s (192 k-points) on 4 vCPUs (AMD EPYC).", "Our DFT code, r²SCAN single point with band energies, 2 runs (8 atoms, 48 k-points): 6 s (bands at 13 k-points) and 16 s (bands at 41 k-points) on 4 vCPUs (AMD EPYC).", "Our DFT code, HSE06 single point with band energies (8 atoms, 54 k-points, bands at 8 k-points): 92 s on 16 vCPUs (Intel Xeon).", "Our DFT code, r²SCAN single point with band energies (8 atoms, 5×5×5 k-mesh, bands at 4 k-points): 7 s on 4 vCPUs (AMD EPYC).", "Our DFT code, r²SCAN DFPT Γ-point phonons, permittivity and Born charges with their ground state (8 atoms, 5×5×5 k-mesh, further k-points of its own for the field's response): 52 s on 16 vCPUs (Intel Xeon).", "pydefect, finite-size charge corrections, 19 runs: 2 to 3 s each on 4 vCPUs, summing to 42 s.", "Its runs, timed or not, include those on the perfect crystal, and the semilocal search for the defect's structures."]}}